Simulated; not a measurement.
{"material": "P6₃/mmc V₂GaC(0001) on P4/nmm HfSiS(001)", "family": "joints between two conductors", "design": {"substrate": "HfSiS", "film": "V2GaC", "fit": 1}, "method": "One abrupt interface between two stoichiometric slabs in vacuum, at 0 K, with the film strained to the substrate. Indices are on the axes of each space group's standard setting. Each crystal was relaxed beforehand in r²SCAN+rVV10 in VASP. The learned potential PET-MAD ranked its faces and endings, and with D3 chose the arrangement, and but for magnetic metals and some other magnets set the film's thinning and inner displacements and each slab's far face, which DFT holds as they are. r²SCAN+rVV10 in our DFT code (PAW, 480 eV, dipole correction) relaxed up to 6 Å on each side of the interface, and the same atoms of each slab alone, for up to three pairs of endings. The values are those of the pair with the highest work of separation less the cost of its two cuts, which is the potential's less what the bare slabs gain in DFT.", "check_against_measurements": {"summary": "The works were compared with published values for 30 pairs. The 6 pairs of solid elements, whose values rest on estimated surface energies, were 0.27 J/m² off (root mean square), but the 24 of a metal on a carbide, nitride or boride, mostly measured as liquid drops and then raised by 28% (the median by which the solid metals' calculated surface energies exceed their liquids' measured surface tensions), were 1.3 J/m² too high on average, and their differences hardly beat predicting none (1.15 against 1.26 J/m²). The work functions of 41 faces, nearly all of elements, were 0.31 eV off, and 0.11 eV too low on average. Works between other compounds, and the distance, are unchecked. About a fifth of the library was added after this comparison: most of its magnets, ordered alloys and semimetals, every crystal of over 24 atoms, and those with Pr, Nd or a noble gas.", "properties": {"work of separation": {"bar": "missed, with an error in a change of 1.18 J/m², against a bar of 0.45 and 1.44 for predicting no change", "least_change_taken_as_resolved": "1.45 J/m²"}, "contact potential": {"bar": "missed, with an error in a change of 0.41 eV, against a bar of 0.30 and 0.82 for predicting no change", "least_change_taken_as_resolved": "0.45 eV"}}}, "warnings": ["Nothing tests how far the two crystals would react in time, or whether this interface could be grown. Other faces, endings or oxygen contents can give very different values."], "caution": "Some of these results are doubtful; see the notes after them.", "substrate": {"formula": "HfSiS", "space_group": "P4/nmm", "lattice_lengths_A": [3.515, 3.515, 7.999], "face": "(001)", "cells_in_the_ending": 1, "outer_planes_before_relaxing": "S, Hf at 0.9 Å", "on_the_relaxed_bare_face": "each element's outermost atom lies at a depth of 0.0 Å for S, 1.0 Å for Hf and 3.1 Å for Si", "bare_work_function_eV": 4.75}, "film": {"formula": "V2GaC", "space_group": "P6_3/mmc", "lattice_lengths_A": [2.912, 2.912, 12.758], "face": "(0001)", "cells_in_the_ending": 1, "outer_planes_before_relaxing": "V, C at 1.1 Å, V at 2.2 Å", "on_the_relaxed_bare_face": "each element's outermost atom lies at a depth of 0.0 Å for V, 1.0 Å for C and 4.2 Å for Ga", "note": "The lattice lengths are the unstrained crystal's, and the bare levels the strained film's.", "bare_work_function_eV": 4.84}, "fit": "5 cells of V₂GaC(0001) on 3 of HfSiS(001), with [1-100] along [110], in 37.1 Å² and 76 atoms; the film is strained by +2.4% and −1.5% in the plane and −0.3% along its normal", "values": {"work_of_separation_J_per_m2": 2.94, "shortest_distance_across_A": 2.35, "contact_potential_eV": 0.09}, "standard_errors": {}, "definitions": {"work_of_separation_J_per_m2": "The energy to part the interface into two relaxed slabs, with the film still strained.", "shortest_distance_across_A": "The shortest distance between an atom of the substrate and one of the film.", "contact_potential_eV": "The film's work function less the substrate's, on the bare faces that join."}, "search": ["the learned potential PET-MAD, with D3's dispersion, relaxed 32 placings of 2 pairs of endings, and has a work of separation of 3.43 J/m² for this one", "HfSiS ends, before relaxing and in one cell of its face, in S, Hf at 0.9 Å", "V₂GaC ends, before relaxing and in one cell of its face, in V, C at 1.1 Å, V at 2.2 Å"], "other_endings": [], "bonding": "shortest distance across 2.35 Å (V–S, the film's atom first); contacts within 1.17 times their covalent radii and 0.7 Å of both atoms' shortest: V–S 18.9 per nm² at 2.35–2.60 Å, V–Hf 5.4 per nm² at 3.21–3.22 Å", "structure": {"cell_A": [[3.515, 3.515, 0.0], [-7.03, 3.515, 0.0], [0.0, 0.0, 40.32]], "symbols": "S Hf Si Si Hf S S Hf Si Si Hf S S Hf Si Si Hf S S Hf Si Si Hf S S Hf Si Si Hf S S Hf Si Si Hf S Ga V C V Ga V C V Ga V C V Ga V C V Ga V C V Ga V C V Ga V C V Ga V C V Ga V C V Ga V C V", "substrate_atoms": 36, "positions_from_the_learned_potential_A": [[-1.76, 3.52, 6.85], [-3.51, 5.27, 7.83], [-3.52, 3.52, 9.94], [-1.76, 5.27, 9.94], [-1.76, 3.51, 12.06], [-3.51, 5.27, 12.95], [-1.76, 3.51, 14.88], [-3.51, 5.27, 15.77], [-3.52, 3.51, 17.9], [-1.76, 5.27, 17.9], [-1.75, 3.5, 20.02], [-3.53, 5.26, 20.99], [-5.27, 3.52, 6.85], [0.0, 1.76, 7.83], [3.51, 3.52, 9.94], [1.76, 1.76, 9.94], [-5.27, 3.51, 12.06], [0.0, 1.76, 12.95], [-5.27, 3.51, 14.88], [0.0, 1.76, 15.77], [-3.52, 7.02, 17.9], [1.75, 1.76, 17.9], [-5.28, 3.51, 20.01], [0.03, 1.74, 20.91], [1.76, 3.52, 6.85], [-3.51, 1.76, 7.83], [-0.0, 3.52, 9.94], [-1.76, 1.76, 9.94], [1.76, 3.51, 12.06], [0.0, 5.27, 12.95], [1.76, 3.51, 14.88], [0.0, 5.27, 15.77], [0.0, 3.52, 17.9], [-1.75, 1.76, 17.9], [1.74, 3.53, 20.02], [-3.53, 1.78, 20.91], [-4.41, 2.23, 33.47], [-2.54, 6.21, 31.39], [-2.06, 4.58, 30.3], [-4.4, 2.24, 29.2], [-2.53, 6.23, 27.11], [-4.4, 2.25, 25.02], [-2.06, 4.57, 23.91], [-2.55, 6.21, 22.91], [0.51, 0.82, 33.47], [-1.13, 1.29, 31.39], [2.86, 3.17, 30.3], [0.52, 0.83, 29.2], [-1.12, 1.31, 27.11], [0.53, 0.84, 25.02], [2.85, 3.18, 23.91], [-1.14, 1.33, 22.89], [-3.71, 5.04, 33.47], [1.68, 1.99, 31.39], [-4.88, 3.87, 30.3], [-3.7, 5.05, 29.2], [1.7, 2.01, 27.11], [-3.7, 5.05, 25.02], [-4.87, 3.89, 23.92], [1.67, 1.98, 22.76], [-1.6, 2.93, 33.47], [-3.24, 3.4, 31.39], [-2.77, 1.76, 30.3], [-1.59, 2.94, 29.2], [-3.24, 3.42, 27.11], [-1.61, 2.96, 25.02], [-2.77, 1.77, 23.95], [-3.26, 3.4, 22.77], [1.21, 3.63, 33.47], [-0.43, 4.1, 31.39], [0.04, 2.47, 30.3], [1.22, 3.64, 29.2], [-0.42, 4.12, 27.11], [1.23, 3.62, 25.02], [0.05, 2.47, 23.96], [-0.39, 4.09, 22.88]], "relaxed_positions_A": [[-1.76, 3.52, 6.85], [-3.51, 5.27, 7.83], [-3.52, 3.52, 9.94], [-1.76, 5.27, 9.94], [-1.76, 3.51, 12.06], [-3.51, 5.27, 12.95], [-1.76, 3.51, 14.88], [-3.51, 5.27, 15.77], [-3.51, 3.51, 17.93], [-1.76, 5.27, 17.92], [-1.74, 3.5, 20.05], [-3.51, 5.27, 21.06], [-5.27, 3.52, 6.85], [0.0, 1.76, 7.83], [3.51, 3.52, 9.94], [1.76, 1.76, 9.94], [-5.27, 3.51, 12.06], [0.0, 1.76, 12.95], [-5.27, 3.51, 14.88], [0.0, 1.76, 15.77], [-3.52, 7.02, 17.92], [1.76, 1.75, 17.92], [-5.28, 3.51, 20.04], [0.02, 1.74, 20.96], [1.76, 3.52, 6.85], [-3.51, 1.76, 7.83], [-0.0, 3.52, 9.94], [-1.76, 1.76, 9.94], [1.76, 3.51, 12.06], [0.0, 5.27, 12.95], [1.76, 3.51, 14.88], [0.0, 5.27, 15.77], [0.01, 3.52, 17.92], [-1.75, 1.76, 17.91], [1.75, 3.52, 20.04], [-3.53, 1.77, 20.97], [-4.42, 2.24, 33.53], [-2.55, 6.22, 31.45], [-2.07, 4.58, 30.36], [-4.41, 2.25, 29.26], [-2.52, 6.24, 27.18], [-4.41, 2.24, 25.09], [-2.08, 4.57, 23.99], [-2.55, 6.21, 23.01], [0.5, 0.83, 33.53], [-1.14, 1.3, 31.45], [2.85, 3.18, 30.36], [0.51, 0.84, 29.26], [-1.12, 1.32, 27.18], [0.51, 0.85, 25.1], [2.84, 3.17, 23.99], [-1.13, 1.31, 22.96], [-3.72, 5.05, 33.53], [1.67, 2.0, 31.45], [-4.89, 3.88, 30.36], [-3.71, 5.06, 29.26], [1.69, 2.02, 27.18], [-3.72, 5.05, 25.1], [-4.88, 3.89, 24.02], [1.67, 1.96, 22.85], [-1.61, 2.94, 33.53], [-3.25, 3.41, 31.45], [-2.78, 1.77, 30.36], [-1.6, 2.95, 29.26], [-3.23, 3.42, 27.19], [-1.62, 2.95, 25.09], [-2.77, 1.79, 24.01], [-3.29, 3.41, 22.85], [1.2, 3.64, 33.53], [-0.44, 4.11, 31.45], [0.03, 2.48, 30.36], [1.21, 3.65, 29.26], [-0.42, 4.13, 27.18], [1.22, 3.64, 25.09], [0.05, 2.48, 24.01], [-0.43, 4.12, 22.96]], "largest_force_eV_per_A": 0.034}, "notes_on_the_results": {"warnings": ["HfSiS has few states at its Fermi level, which its faces, strain or doping can therefore move, and it's calculated without spin–orbit coupling."]}, "run_times": ["structure search with the learned potential PET-MAD and D3 (76 atoms): 102 s on 16 vCPUs (Intel Xeon).", "r²SCAN+rVV10 relaxation of a slab in our DFT code, 3 runs (36 to 76 atoms): 51 to 135 s each on 16 vCPUs (Intel Xeon).", "r²SCAN+rVV10 single point of a slab in our DFT code (76 atoms): 233 s on 60 vCPUs (Intel Xeon).", "r²SCAN+rVV10 single point of a slab in our DFT code, 2 runs (36 to 40 atoms): 116 to 138 s each on 16 vCPUs (Intel Xeon)."]}